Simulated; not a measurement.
{"material": "ScSe on GaAs(001)", "family": "metallic compounds on III–V and II–VI semiconductors", "design": {"semiconductor": "GaAs", "face": "(001)", "contact": "ScSe"}, "name": "ScSe on GaAs(001)", "semiconductor": "GaAs", "semiconductor_face": "(001)", "contact": "ScSe", "contact_structure": "relaxed from COD 1537916", "contact_space_group": "Fm-3m", "spin": "none, so any magnetic order is left out", "terminating_element": null, "segregated_element": null, "method": "Periodic cells of alternating semiconductor and contact, each with two interfaces and its own orientation of the contact, which takes the strain. The learned potential PET-MAD chose each cell's endings and arrangement. Our DFT code then relaxed all but the semiconductor's middle in r²SCAN (PAW, 480 eV). A barrier joins r²SCAN's Fermi level to the bulk's HSE06 band edges through the electrostatic potential in that middle, with spin–orbit coupling in the valence edge. It and the interface energy are means of the cell's two interfaces. The interface energy is against the bulk semiconductor and the strained contact, whose strain energy is the learned potential's, at the chemical potentials given, which are in the middle of any range that is left free, and against the pure element for any added atoms. That with no reservoir has each cell at the potentials that favour it least, of those that the two crystals allow. A relaxation has settled once its forces are under 0.12 eV/Å and the next step promises under 0.03 eV, or once they are under 0.35 eV/Å and two steps have gained under 0.03 eV.", "check_against_measurements": {"summary": "This method failed its comparison with measurements on such contacts. Against 47 published barriers of cleanly laid contacts on III–V crystals, nearly all pure metals and two on an antimony-covered face, it was 0.30 eV off (root mean square), and 0.19 eV too low on average. The difference between two contacts on one crystal was 0.22 eV off, which is worse than the 0.17 eV of predicting none, though the difference between two semiconductors under one metal did beat that. These compounds, the ordered alloys and interface energies are unchecked. So these values are this method's, and aren't known to be a real contact's.", "properties": {}}, "notes": ["arsenic's chemical potential is against its layers as r²SCAN relaxed them, which lie much further apart than in grey arsenic", "every interface is clean and at 0 K; the search lets the outer 3 to 4 Å of each crystal mix, which for a reactive metal can take up most or all of the contact, as that may be only 11 Å thick", "the search is short and can miss the lowest arrangement, and the barriers have no image lowering or band bending", "the k-mesh is shifted to leave out the zone's centre, so states at a band's very edge aren't sampled; a negative barrier means that the Fermi level lies in the band, and its size is rough", "VASP supplied the band edges' small steps from the k-mesh to the true extrema, and the spin–orbit shift"], "caution": "Some of these results are doubtful; see the notes after them.", "electron_barrier_eV": 0.64, "hole_barrier_eV": 0.59, "hse06_band_gap_eV": 1.23, "interface_energy_J_per_m2": 0.26, "interface_energy_with_no_reservoir_J_per_m2": 0.56, "values_are": "means over the cells", "cells_without_a_result": 0, "barrier_standard_error_eV": 0.25, "barrier_standard_error_is": "from these cells' scatter", "chemical_potentials_against_the_elements_eV": {"Ga": -0.45, "As": -0.45, "Sc": -1.82, "Se": -1.82}, "cells": [{"contact_face": "(100)", "contact_strains_percent": [3.9, 3.9], "area_angstrom2": 64.3, "formula": "As36Ga32Sc24Se24", "electron_barrier_eV": 1.14, "hole_barrier_eV": 0.09, "interface_energy_J_per_m2": 0.0, "k_mesh": [4, 4, 1], "largest_force_eV_per_angstrom": 0.038, "relaxation_settled": true, "thickest_mixed_layer_angstrom": 0.0, "contact_atoms": 48, "contact_atoms_over_3.6_angstrom_from_the_semiconductors": 32, "structure_from_the_learned_potential": {"lattice_angstrom": [[8.019, 0.0, 0.0], [0.0, 8.019, 0.0], [3.555, 0.426, 41.63]], "species": ["Sc", "Sc", "Sc", "Sc", "Se", "Se", "Se", "Se", "Se", "Se", "Se", "Se", "Sc", "Sc", "Sc", "Sc", "As", "As", "As", "As", "Ga", "Ga", "Ga", "Ga", "As", "As", "As", "As", "Ga", "Ga", "Ga", "Ga", "As", "As", "As", "As", "Ga", "Ga", "Ga", "Ga", "As", "As", "As", "As", "Ga", "Ga", "Ga", "Ga", "As", "As", "As", "As", "Ga", "Ga", "Ga", "Ga", "As", "As", "As", "As", "Ga", "Ga", "Ga", "Ga", "As", "As", "As", "As", "Ga", "Ga", "Ga", "Ga", "As", "As", "As", "As", "Ga", "Ga", "Ga", "Ga", "As", "As", "As", "As", "Sc", "Sc", "Sc", "Sc", "Se", "Se", "Se", "Se", "Se", "Se", "Se", "Se", "Sc", "Sc", "Sc", "Sc", "Sc", "Sc", "Sc", "Sc", "Se", "Se", "Se", "Se", "Sc", "Sc", "Sc", "Sc", "Se", "Se", "Se", "Se"], "cartesian_positions_angstrom": [[6.015, 1.568, -16.783], [2.007, 1.568, -16.783], [6.016, 5.578, -16.783], [2.005, 5.577, -16.783], [-0.001, 7.592, -16.72], [-0.001, 3.582, -16.72], [4.009, 3.582, -16.72], [4.009, 7.592, -16.72], [6.016, 1.657, -14.12], [2.004, 1.656, -14.12], [2.003, 5.666, -14.12], [6.015, 5.667, -14.12], [-0.003, 3.999, -13.183], [-0.002, 8.009, -13.183], [4.007, 4.004, -13.181], [4.008, 8.014, -13.181], [0.006, 1.984, -11.369], [0.005, 5.993, -11.369], [4.015, 5.997, -11.368], [4.015, 1.988, -11.368], [2.01, 6.012, -9.933], [6.021, 2.003, -9.933], [2.011, 2.003, -9.933], [6.021, 6.012, -9.933], [2.008, -0.003, -8.504], [6.017, 4.007, -8.504], [6.017, -0.003, -8.504], [2.008, 4.007, -8.504], [0.002, 4.008, -7.095], [0.002, -0.002, -7.096], [4.012, -0.002, -7.095], [4.012, 4.007, -7.095], [4.01, 6.012, -5.664], [4.01, 2.002, -5.664], [8.02, 6.012, -5.664], [8.02, 2.002, -5.664], [6.015, 2.005, -4.253], [6.015, 6.015, -4.253], [2.005, 2.005, -4.253], [2.005, 6.015, -4.253], [6.015, 4.01, -2.835], [6.015, 0.0, -2.835], [2.005, 4.01, -2.835], [2.005, 0.0, -2.835], [0.0, 0.0, -1.418], [0.0, 4.01, -1.418], [4.01, 0.0, -1.418], [4.01, 4.01, -1.418], [0.0, 2.005, 0.0], [0.0, 6.015, 0.0], [4.01, 2.005, 0.0], [4.01, 6.015, 0.0], [2.005, 6.015, 1.418], [2.005, 2.005, 1.418], [6.015, 6.015, 1.418], [6.015, 2.005, 1.418], [2.005, 0.0, 2.835], [2.005, 4.01, 2.835], [6.015, 0.0, 2.835], [6.015, 4.01, 2.835], [4.01, 4.01, 4.253], [4.01, 0.0, 4.253], [8.019, 4.01, 4.253], [8.019, 0.0, 4.253], [4.009, 6.014, 5.664], [4.007, 2.005, 5.663], [8.018, 6.014, 5.664], [8.017, 2.004, 5.663], [2.002, 2.006, 7.094], [6.011, 2.007, 7.094], [6.013, 6.016, 7.096], [2.003, 6.016, 7.096], [2.004, 4.009, 8.502], [6.013, 0.002, 8.502], [2.004, 8.021, 8.502], [6.013, 4.01, 8.502], [-0.001, 4.013, 9.93], [4.008, 8.019, 9.93], [-0.001, 8.019, 9.93], [4.009, 4.012, 9.93], [3.993, 2.006, 11.364], [8.003, 2.006, 11.364], [7.988, 6.016, 11.366], [3.978, 6.015, 11.367], [2.005, 2.004, 13.174], [6.014, 2.005, 13.174], [1.983, 6.013, 13.18], [5.993, 6.014, 13.179], [3.627, 4.009, 14.125], [7.637, 4.011, 14.125], [7.634, 8.013, 14.125], [3.624, 8.012, 14.125], [5.537, 2.004, 16.731], [1.527, 2.004, 16.732], [5.536, 6.014, 16.733], [1.527, 6.013, 16.733], [7.532, 8.018, 16.789], [3.523, 4.009, 16.789], [3.521, 0.001, 16.789], [7.532, 4.011, 16.789], [5.565, 2.007, 19.463], [5.566, 6.016, 19.463], [1.556, 2.006, 19.463], [1.555, 6.017, 19.463], [3.553, 4.012, 19.478], [3.553, 0.002, 19.478], [7.563, 4.011, 19.478], [7.562, 0.002, 19.478], [3.558, 0.012, 22.175], [3.558, 4.023, 22.175], [7.568, 0.013, 22.175], [7.568, 4.022, 22.175], [1.549, 2.014, 22.163], [1.549, 6.024, 22.163], [5.558, 2.014, 22.163], [5.559, 6.024, 22.163]]}, "structure_relaxed_in_r2scan": {"lattice_angstrom": [[8.019, 0.0, 0.0], [0.0, 8.019, 0.0], [3.558, 0.39, 41.624]], "species": ["Sc", "Sc", "Sc", "Sc", "Se", "Se", "Se", "Se", "Se", "Se", "Se", "Se", "Sc", "Sc", "Sc", "Sc", "As", "As", "As", "As", "Ga", "Ga", "Ga", "Ga", "As", "As", "As", "As", "Ga", "Ga", "Ga", "Ga", "As", "As", "As", "As", "Ga", "Ga", "Ga", "Ga", "As", "As", "As", "As", "Ga", "Ga", "Ga", "Ga", "As", "As", "As", "As", "Ga", "Ga", "Ga", "Ga", "As", "As", "As", "As", "Ga", "Ga", "Ga", "Ga", "As", "As", "As", "As", "Ga", "Ga", "Ga", "Ga", "As", "As", "As", "As", "Ga", "Ga", "Ga", "Ga", "As", "As", "As", "As", "Sc", "Sc", "Sc", "Sc", "Se", "Se", "Se", "Se", "Se", "Se", "Se", "Se", "Sc", "Sc", "Sc", "Sc", "Sc", "Sc", "Sc", "Sc", "Se", "Se", "Se", "Se", "Sc", "Sc", "Sc", "Sc", "Se", "Se", "Se", "Se"], "cartesian_positions_angstrom": [[6.015, 1.59, -16.768], [2.006, 1.59, -16.768], [6.015, 5.6, -16.768], [2.006, 5.6, -16.767], [-0.0, 7.618, -16.751], [-0.0, 3.608, -16.751], [4.01, 3.608, -16.751], [4.009, 7.618, -16.751], [6.016, 1.694, -14.122], [2.006, 1.694, -14.122], [2.005, 5.704, -14.122], [6.016, 5.704, -14.122], [0.002, 3.976, -13.184], [0.002, 7.986, -13.184], [4.012, 3.979, -13.183], [4.012, 7.989, -13.184], [0.001, 1.974, -11.371], [0.001, 5.984, -11.371], [4.011, 5.986, -11.37], [4.011, 1.976, -11.37], [2.006, 6.003, -9.942], [6.016, 1.993, -9.942], [2.006, 1.993, -9.942], [6.016, 6.003, -9.942], [2.006, -0.011, -8.517], [6.016, 3.999, -8.517], [6.016, -0.011, -8.517], [2.006, 3.999, -8.517], [0.001, 4.004, -7.099], [0.001, -0.006, -7.1], [4.011, -0.006, -7.099], [4.011, 4.004, -7.099], [4.01, 6.01, -5.675], [4.01, 2.0, -5.675], [8.02, 6.01, -5.675], [8.02, 2.0, -5.675], [6.015, 2.005, -4.253], [6.015, 6.015, -4.253], [2.005, 2.005, -4.253], [2.005, 6.015, -4.253], [6.015, 4.01, -2.835], [6.015, 0.0, -2.835], [2.005, 4.01, -2.835], [2.005, 0.0, -2.835], [0.0, 0.0, -1.418], [0.0, 4.01, -1.418], [4.01, 0.0, -1.418], [4.01, 4.01, -1.418], [0.0, 2.005, 0.0], [0.0, 6.015, 0.0], [4.01, 2.005, 0.0], [4.01, 6.015, 0.0], [2.005, 6.015, 1.418], [2.005, 2.005, 1.418], [6.015, 6.015, 1.418], [6.015, 2.005, 1.418], [2.005, 0.0, 2.835], [2.005, 4.01, 2.835], [6.015, 0.0, 2.835], [6.015, 4.01, 2.835], [4.01, 4.01, 4.253], [4.01, 0.0, 4.253], [8.019, 4.01, 4.253], [8.019, 0.0, 4.253], [4.004, 6.015, 5.674], [4.004, 2.005, 5.674], [8.014, 6.015, 5.674], [8.013, 2.005, 5.674], [1.997, 2.005, 7.096], [6.007, 2.005, 7.096], [6.008, 6.015, 7.097], [1.999, 6.015, 7.097], [1.992, 4.01, 8.513], [6.002, 0.001, 8.513], [1.992, 8.02, 8.513], [6.002, 4.01, 8.513], [-0.014, 4.011, 9.937], [3.996, 8.019, 9.937], [-0.014, 8.019, 9.937], [3.996, 4.011, 9.937], [3.978, 2.005, 11.364], [7.988, 2.006, 11.364], [7.978, 6.015, 11.365], [3.968, 6.015, 11.365], [1.973, 2.005, 13.171], [5.982, 2.006, 13.171], [1.959, 6.015, 13.176], [5.969, 6.015, 13.175], [3.659, 4.012, 14.124], [7.669, 4.013, 14.125], [7.667, 8.018, 14.125], [3.658, 8.018, 14.125], [5.557, 2.006, 16.757], [1.548, 2.006, 16.757], [5.557, 6.016, 16.758], [1.548, 6.016, 16.758], [7.55, 8.021, 16.772], [3.54, 4.011, 16.772], [3.54, 0.002, 16.772], [7.549, 4.011, 16.772], [5.576, 2.008, 19.484], [5.576, 6.017, 19.484], [1.566, 2.008, 19.484], [1.566, 6.018, 19.484], [3.566, 4.013, 19.458], [3.567, 0.003, 19.458], [7.576, 4.012, 19.458], [7.576, 0.003, 19.458], [3.557, 0.014, 22.145], [3.557, 4.024, 22.145], [7.567, 0.014, 22.145], [7.567, 4.024, 22.145], [1.553, 2.014, 22.171], [1.553, 6.024, 22.171], [5.562, 2.014, 22.171], [5.563, 6.024, 22.171]]}}, {"contact_face": "(100)", "contact_strains_percent": [3.9, 3.9], "area_angstrom2": 80.4, "formula": "As45Ga40Sc30Se30", "electron_barrier_eV": 0.46, "hole_barrier_eV": 0.77, "interface_energy_J_per_m2": 0.25, "k_mesh": [4, 4, 1], "largest_force_eV_per_angstrom": 0.102, "relaxation_settled": true, "thickest_mixed_layer_angstrom": 0.0, "contact_atoms": 60, "contact_atoms_over_3.6_angstrom_from_the_semiconductors": 44, "structure_from_the_learned_potential": {"lattice_angstrom": [[4.01, 8.019, 0.0], [-8.019, 4.01, 0.0], [-3.979, 0.016, 41.983]], "species": ["Sc", "Se", "Se", "Sc", "Sc", "Se", "Se", "Sc", "Sc", "Se", "Se", "Se", "Se", "Se", "Se", "Sc", "Sc", "Sc", "Sc", "Sc", "As", "As", "As", "As", "As", "Ga", "Ga", "Ga", "Ga", "Ga", "As", "As", "As", "As", "As", "Ga", "Ga", "Ga", "Ga", "Ga", "As", "As", "As", "As", "As", "Ga", "Ga", "Ga", "Ga", "Ga", "As", "As", "As", "As", "As", "Ga", "Ga", "Ga", "Ga", "Ga", "As", "As", "As", "As", "As", "Ga", "Ga", "Ga", "Ga", "Ga", "As", "As", "As", "As", "As", "Ga", "Ga", "Ga", "Ga", "Ga", "As", "As", "As", "As", "As", "Ga", "Ga", "Ga", "Ga", "Ga", "As", "As", "As", "As", "As", "Ga", "Ga", "Ga", "Ga", "Ga", "As", "As", "As", "As", "As", "Sc", "Sc", "Sc", "Sc", "Sc", "Se", "Se", "Se", "Se", "Se", "Se", "Sc", "Sc", "Se", "Se", "Sc", "Sc", "Se", "Se", "Sc", "Sc", "Sc", "Sc", "Sc", "Sc", "Se", "Se", "Se", "Se", "Se", "Sc", "Sc", "Sc", "Sc", "Sc", "Se", "Se", "Se", "Se", "Se"], "cartesian_positions_angstrom": [[-6.033, 6.023, -17.039], [-3.244, 5.599, -16.953], [-0.811, 2.431, -16.949], [-3.648, 2.798, -16.966], [-0.404, 5.235, -16.968], [-2.434, 11.223, -16.913], [2.387, 4.827, -16.914], [2.813, 7.623, -16.95], [-2.858, 8.43, -16.946], [-0.024, 8.024, -16.818], [-6.035, 6.021, -14.355], [-3.527, 2.795, -14.286], [-0.53, 5.229, -14.287], [2.721, 7.874, -14.251], [-2.768, 8.171, -14.247], [-3.244, 5.442, -14.205], [-0.809, 2.588, -14.196], [-0.02, 8.02, -13.661], [-7.184, 4.101, -12.691], [-4.877, 7.909, -12.65], [-0.067, 2.225, -11.506], [-3.938, 5.779, -11.502], [-4.006, 10.022, -11.332], [0.019, 6.774, -11.243], [-0.019, 9.248, -11.238], [-6.014, 6.007, -10.049], [-2.019, 6.089, -9.942], [-1.987, 1.921, -9.944], [2.042, 6.181, -9.867], [-2.039, 9.854, -9.865], [1.984, 4.031, -8.606], [-5.988, 3.98, -8.601], [-2.002, 4.004, -8.62], [-2.072, 7.959, -8.372], [2.075, 8.07, -8.372], [-0.013, 3.988, -7.154], [-3.989, 4.027, -7.152], [-4.097, 8.01, -7.049], [-7.93, 4.014, -7.048], [0.001, 8.018, -7.033], [-4.012, 2.035, -5.683], [-4.026, 5.994, -5.675], [-4.01, 10.021, -5.659], [0.018, 2.021, -5.675], [0.004, 5.979, -5.684], [2.005, 6.015, -4.253], [-2.005, 2.005, -4.253], [-2.005, 6.015, -4.253], [-2.005, 10.024, -4.253], [-6.015, 6.015, -4.253], [2.005, 8.019, -2.835], [-2.005, 4.01, -2.835], [-2.005, 8.019, -2.835], [-6.015, 4.01, -2.835], [2.005, 4.01, -2.835], [-4.01, 8.019, -1.418], [4.01, 8.019, -1.418], [0.0, 4.01, -1.418], [0.0, 8.019, -1.418], [-4.01, 4.01, -1.418], [-4.01, 10.024, 0.0], [0.0, 2.005, 0.0], [0.0, 6.015, 0.0], [-4.01, 2.005, 0.0], [-4.01, 6.015, 0.0], [-2.005, 6.015, 1.418], [-2.005, 10.024, 1.418], [-6.015, 6.015, 1.418], [2.005, 6.015, 1.418], [-2.005, 2.005, 1.418], [-2.005, 8.019, 2.835], [-6.015, 4.01, 2.835], [2.005, 4.01, 2.835], [2.005, 8.019, 2.835], [-2.005, 4.01, 2.835], [0.0, 4.01, 4.253], [0.0, 8.019, 4.253], [-4.01, 4.01, 4.253], [-4.01, 8.019, 4.253], [0.0, 0.0, 4.253], [-0.002, 6.014, 5.657], [-4.044, 2.001, 5.683], [-4.03, 6.032, 5.674], [-3.993, 10.007, 5.674], [0.031, 2.007, 5.684], [-2.008, 2.006, 7.034], [2.009, 5.93, 7.047], [-2.013, 6.105, 7.047], [-2.026, 10.045, 7.153], [-5.997, 6.0, 7.154], [2.054, 7.951, 8.372], [-2.063, 4.08, 8.369], [1.975, 3.989, 8.6], [-6.016, 4.012, 8.62], [-1.982, 8.045, 8.602], [-0.173, 4.048, 9.863], [0.166, 7.984, 9.869], [3.928, 8.004, 9.94], [-3.93, 4.031, 9.944], [-4.014, 8.021, 10.044], [-0.768, 2.027, 11.238], [-3.242, 1.989, 11.24], [-0.006, 6.013, 11.334], [-3.778, 10.094, 11.501], [-4.244, 5.951, 11.499], [-2.115, 6.88, 12.661], [2.108, 5.163, 12.669], [-2.005, 2.009, 13.662], [-3.434, 10.82, 14.202], [-4.59, 5.23, 14.202], [-1.863, 4.755, 14.239], [1.854, 7.284, 14.243], [-7.234, 5.513, 14.286], [-4.802, 2.515, 14.286], [-4.011, 8.024, 14.354], [-2.006, 2.014, 16.82], [-1.6, 4.85, 16.938], [1.602, 7.199, 16.944], [-1.194, 7.622, 16.908], [1.193, 4.423, 16.908], [-4.796, 2.399, 16.965], [0.788, 1.63, 16.965], [-4.432, 5.234, 16.952], [-3.591, 10.821, 16.953], [-4.009, 8.029, 17.036], [-1.189, 7.624, 19.636], [-3.595, 10.826, 19.668], [-1.999, 2.013, 19.579], [-4.412, 5.236, 19.666], [1.202, 4.427, 19.636], [-4.803, 2.418, 19.639], [0.799, 1.612, 19.638], [-1.61, 4.819, 19.629], [-4.007, 8.03, 19.701], [1.615, 7.228, 19.631], [-4.789, 2.432, 22.313], [-7.219, 5.623, 22.311], [-1.589, 4.838, 22.34], [-4.001, 8.037, 22.4], [1.607, 7.228, 22.34], [-4.407, 5.235, 22.345], [1.21, 4.419, 22.351], [-1.199, 7.644, 22.35], [-3.601, 10.837, 22.347], [-1.999, 2.022, 22.283]]}, "structure_relaxed_in_r2scan": {"lattice_angstrom": [[4.01, 8.019, 0.0], [-8.019, 4.01, 0.0], [-3.984, 0.01, 41.981]], "species": ["Sc", "Se", "Se", "Sc", "Sc", "Se", "Se", "Sc", "Sc", "Se", "Se", "Se", "Se", "Se", "Se", "Sc", "Sc", "Sc", "Sc", "Sc", "As", "As", "As", "As", "As", "Ga", "Ga", "Ga", "Ga", "Ga", "As", "As", "As", "As", "As", "Ga", "Ga", "Ga", "Ga", "Ga", "As", "As", "As", "As", "As", "Ga", "Ga", "Ga", "Ga", "Ga", "As", "As", "As", "As", "As", "Ga", "Ga", "Ga", "Ga", "Ga", "As", "As", "As", "As", "As", "Ga", "Ga", "Ga", "Ga", "Ga", "As", "As", "As", "As", "As", "Ga", "Ga", "Ga", "Ga", "Ga", "As", "As", "As", "As", "As", "Ga", "Ga", "Ga", "Ga", "Ga", "As", "As", "As", "As", "As", "Ga", "Ga", "Ga", "Ga", "Ga", "As", "As", "As", "As", "As", "Sc", "Sc", "Sc", "Sc", "Sc", "Se", "Se", "Se", "Se", "Se", "Se", "Sc", "Sc", "Se", "Se", "Sc", "Sc", "Se", "Se", "Sc", "Sc", "Sc", "Sc", "Sc", "Sc", "Se", "Se", "Se", "Se", "Se", "Sc", "Sc", "Sc", "Sc", "Sc", "Se", "Se", "Se", "Se", "Se"], "cartesian_positions_angstrom": [[-6.032, 6.024, -16.987], [-3.228, 5.607, -16.942], [-0.819, 2.425, -16.94], [-3.642, 2.82, -16.924], [-0.404, 5.213, -16.924], [-2.429, 11.23, -16.905], [2.39, 4.824, -16.905], [2.821, 7.612, -16.916], [-2.86, 8.441, -16.915], [-0.02, 8.026, -16.824], [-6.029, 6.024, -14.316], [-3.536, 2.79, -14.262], [-0.513, 5.24, -14.263], [2.695, 7.844, -14.221], [-2.732, 8.204, -14.22], [-3.246, 5.447, -14.226], [-0.798, 2.583, -14.223], [-0.017, 8.024, -13.698], [-7.223, 4.08, -12.716], [-4.83, 7.947, -12.692], [-0.064, 2.226, -11.484], [-3.949, 5.792, -11.482], [-4.01, 10.027, -11.275], [0.016, 6.793, -11.22], [-0.019, 9.247, -11.219], [-6.016, 6.013, -10.064], [-2.038, 6.099, -9.961], [-1.972, 1.92, -9.96], [2.029, 6.174, -9.855], [-2.03, 9.867, -9.854], [1.977, 4.026, -8.586], [-5.987, 3.994, -8.585], [-2.005, 4.01, -8.61], [-2.069, 7.962, -8.368], [2.068, 8.077, -8.368], [-0.02, 3.989, -7.152], [-3.99, 4.03, -7.152], [-4.099, 8.015, -7.055], [-7.931, 4.013, -7.055], [-0.0, 8.019, -7.04], [-4.012, 2.037, -5.678], [-4.025, 5.998, -5.668], [-4.01, 10.024, -5.653], [0.015, 2.022, -5.668], [0.002, 5.982, -5.678], [2.005, 6.015, -4.253], [-2.005, 2.005, -4.253], [-2.005, 6.015, -4.253], [-2.005, 10.024, -4.253], [-6.015, 6.015, -4.253], [2.005, 8.019, -2.835], [-2.005, 4.01, -2.835], [-2.005, 8.019, -2.835], [-6.015, 4.01, -2.835], [2.005, 4.01, -2.835], [-4.01, 8.019, -1.418], [4.01, 8.019, -1.418], [0.0, 4.01, -1.418], [0.0, 8.019, -1.418], [-4.01, 4.01, -1.418], [-4.01, 10.024, 0.0], [0.0, 2.005, 0.0], [0.0, 6.015, 0.0], [-4.01, 2.005, 0.0], [-4.01, 6.015, 0.0], [-2.005, 6.015, 1.418], [-2.005, 10.024, 1.418], [-6.015, 6.015, 1.418], [2.005, 6.015, 1.418], [-2.005, 2.005, 1.418], [-2.005, 8.019, 2.835], [-6.015, 4.01, 2.835], [2.005, 4.01, 2.835], [2.005, 8.019, 2.835], [-2.005, 4.01, 2.835], [0.0, 4.01, 4.253], [0.0, 8.019, 4.253], [-4.01, 4.01, 4.253], [-4.01, 8.019, 4.253], [0.0, 0.0, 4.253], [-0.001, 6.015, 5.653], [-4.044, 2.003, 5.678], [-4.028, 6.03, 5.668], [-3.994, 10.009, 5.668], [0.031, 2.007, 5.679], [-2.006, 2.007, 7.041], [2.007, 5.928, 7.055], [-2.01, 6.106, 7.056], [-2.027, 10.046, 7.152], [-5.995, 5.997, 7.152], [2.059, 7.958, 8.37], [-2.064, 4.076, 8.369], [1.987, 3.985, 8.586], [-6.016, 4.012, 8.611], [-1.992, 8.049, 8.587], [-0.16, 4.037, 9.856], [0.156, 7.998, 9.857], [3.923, 7.989, 9.961], [-3.927, 4.046, 9.962], [-4.012, 8.023, 10.064], [-0.78, 2.025, 11.221], [-3.234, 1.99, 11.222], [-0.003, 6.017, 11.278], [-3.788, 10.09, 11.485], [-4.236, 5.957, 11.484], [-2.08, 6.829, 12.703], [2.076, 5.211, 12.706], [-2.006, 2.013, 13.698], [-3.438, 10.812, 14.226], [-4.585, 5.242, 14.227], [-1.828, 4.726, 14.222], [1.825, 7.318, 14.221], [-7.241, 5.53, 14.265], [-4.791, 2.507, 14.265], [-4.009, 8.026, 14.318], [-2.005, 2.014, 16.825], [-1.591, 4.855, 16.917], [1.59, 7.193, 16.917], [-1.198, 7.624, 16.906], [1.198, 4.423, 16.906], [-4.818, 2.401, 16.925], [0.808, 1.628, 16.925], [-4.424, 5.224, 16.943], [-3.597, 10.833, 16.943], [-4.009, 8.028, 16.988], [-1.184, 7.603, 19.642], [-3.614, 10.814, 19.643], [-2.002, 2.016, 19.593], [-4.402, 5.251, 19.642], [1.189, 4.452, 19.642], [-4.804, 2.414, 19.636], [0.798, 1.621, 19.636], [-1.609, 4.819, 19.622], [-4.008, 8.032, 19.681], [1.613, 7.234, 19.622], [-4.78, 2.415, 22.341], [-7.239, 5.637, 22.339], [-1.571, 4.844, 22.341], [-4.004, 8.036, 22.39], [1.581, 7.218, 22.34], [-4.401, 5.235, 22.347], [1.212, 4.42, 22.36], [-1.202, 7.642, 22.359], [-3.608, 10.836, 22.347], [-2.0, 2.021, 22.302]]}}, {"contact_face": "(110)", "contact_strains_percent": [3.9, -2.1], "area_angstrom2": 64.3, "formula": "As36Ga32Sc22Se21", "electron_barrier_eV": 0.32, "hole_barrier_eV": 0.91, "interface_energy_J_per_m2": 0.52, "rough_electron_barriers_at_the_semiconductors_upper_and_lower_faces_from_the_field_in_its_middle_eV": [0.45, 0.19], "k_mesh": [6, 2, 1], "largest_force_eV_per_angstrom": 0.118, "relaxation_settled": true, "thickest_mixed_layer_angstrom": 0.3, "contact_atoms": 43, "contact_atoms_over_3.6_angstrom_from_the_semiconductors": 32, "structure_from_the_learned_potential": {"lattice_angstrom": [[4.01, 4.01, 0.0], [-8.019, 8.019, 0.0], [3.347, -3.411, 39.765]], "species": ["Sc", "Sc", "Sc", "Se", "Se", "Se", "Se", "Se", "Se", "Sc", "Sc", "Sc", "As", "Sc", "Sc", "As", "As", "As", "Ga", "Ga", "Ga", "Ga", "As", "As", "As", "As", "Ga", "Ga", "Ga", "Ga", "As", "As", "As", "As", "Ga", "Ga", "Ga", "Ga", "As", "As", "As", "As", "Ga", "Ga", "Ga", "Ga", "As", "As", "As", "As", "Ga", "Ga", "Ga", "Ga", "As", "As", "As", "As", "Ga", "Ga", "Ga", "Ga", "As", "As", "As", "As", "Ga", "Ga", "Ga", "Ga", "As", "As", "As", "As", "Ga", "Ga", "Ga", "Ga", "As", "As", "As", "As", "Sc", "Sc", "Se", "Se", "Se", "Sc", "Sc", "Se", "Se", "Sc", "Se", "Sc", "Sc", "Sc", "Se", "Se", "Se", "Sc", "Sc", "Sc", "Se", "Se", "Se", "Sc", "Sc", "Sc", "Se", "Se", "Se"], "cartesian_positions_angstrom": [[-0.407, 0.859, -16.121], [-3.192, 3.382, -16.087], [-5.738, 6.057, -16.058], [-1.154, 5.392, -16.047], [-3.781, 8.118, -15.991], [1.596, 2.854, -15.985], [-7.007, 7.551, -14.282], [-0.602, 8.538, -14.187], [-1.717, 2.191, -14.139], [-5.049, 9.582, -14.016], [0.287, 4.289, -13.969], [-0.381, 0.626, -12.317], [1.358, 2.71, -12.206], [-2.642, 3.852, -12.177], [-2.003, 8.066, -11.888], [-0.432, 5.843, -11.623], [-3.932, 6.099, -11.381], [-3.771, 10.103, -11.38], [2.019, 5.863, -10.244], [-5.749, 10.085, -9.949], [-5.846, 6.135, -9.85], [-2.101, 5.904, -9.745], [1.971, 4.046, -8.561], [-2.038, 3.821, -8.546], [-1.956, 8.032, -8.505], [-6.032, 8.108, -8.503], [-0.021, 3.975, -7.114], [-4.005, 8.049, -7.09], [3.959, 4.043, -7.096], [-3.986, 3.974, -7.058], [0.0, 2.005, -5.671], [-0.009, 5.977, -5.681], [-4.002, 6.019, -5.698], [-4.006, 10.048, -5.689], [-6.015, 6.015, -4.253], [2.005, 2.005, -4.253], [2.005, 6.015, -4.253], [-2.005, 6.015, -4.253], [-6.015, 8.019, -2.835], [2.005, 4.01, -2.835], [-2.005, 4.01, -2.835], [-2.005, 8.019, -2.835], [-4.01, 4.01, -1.418], [-4.01, 8.019, -1.418], [4.01, 4.01, -1.418], [0.0, 4.01, -1.418], [-4.01, 6.015, 0.0], [-4.01, 10.024, 0.0], [0.0, 2.005, 0.0], [0.0, 6.015, 0.0], [2.005, 6.015, 1.418], [-2.005, 6.015, 1.418], [-6.015, 6.015, 1.418], [2.005, 2.005, 1.418], [-2.005, 4.01, 2.835], [-2.005, 8.019, 2.835], [-6.015, 8.019, 2.835], [2.005, 4.01, 2.835], [4.01, 4.01, 4.253], [0.0, 4.01, 4.253], [0.0, 8.019, 4.253], [-4.01, 8.019, 4.253], [0.037, 2.005, 5.67], [-0.046, 6.016, 5.675], [-3.967, 6.017, 5.671], [-4.046, 10.018, 5.678], [-2.009, 2.025, 6.982], [-1.995, 10.01, 6.991], [-6.021, 10.0, 7.178], [-2.009, 6.037, 7.193], [1.991, 4.12, 8.472], [-6.012, 7.877, 8.516], [-2.052, 3.921, 8.517], [-1.984, 8.142, 8.551], [-0.029, 4.058, 9.871], [-4.042, 11.988, 9.905], [-4.003, 8.039, 9.957], [-4.003, 4.047, 10.037], [0.721, 2.02, 11.11], [-4.795, 10.013, 11.328], [-0.72, 5.994, 11.342], [-3.223, 6.088, 11.384], [-6.428, 9.468, 13.489], [-1.879, 6.023, 13.822], [-6.378, 6.896, 14.058], [-1.055, 1.272, 14.126], [-3.782, 4.015, 14.131], [-5.087, 5.499, 15.869], [-2.365, 2.667, 15.892], [-0.45, 4.73, 15.882], [-3.057, 7.428, 15.893], [-7.889, 7.927, 16.002], [-5.841, 10.017, 16.07], [0.842, 3.416, 17.919], [-1.762, 6.054, 17.873], [-4.409, 8.684, 17.921], [-6.432, 6.682, 17.918], [-1.131, 1.362, 17.928], [-3.77, 4.057, 17.863], [-2.457, 2.728, 19.843], [-5.091, 5.36, 19.862], [-7.796, 8.023, 19.835], [-5.807, 10.047, 19.828], [-0.458, 4.73, 19.864], [-3.093, 7.364, 19.848], [-1.775, 6.062, 21.817], [-4.449, 8.711, 21.765], [0.888, 3.372, 21.796], [-1.115, 1.351, 21.746], [-3.757, 4.032, 21.791], [-6.468, 6.713, 21.745]]}, "structure_relaxed_in_r2scan": {"lattice_angstrom": [[4.01, 4.01, 0.0], [-8.019, 8.019, 0.0], [3.342, -3.427, 39.69]], "species": ["Sc", "Sc", "Sc", "Se", "Se", "Se", "Se", "Se", "Se", "Sc", "Sc", "Sc", "As", "Sc", "Sc", "As", "As", "As", "Ga", "Ga", "Ga", "Ga", "As", "As", "As", "As", "Ga", "Ga", "Ga", "Ga", "As", "As", "As", "As", "Ga", "Ga", "Ga", "Ga", "As", "As", "As", "As", "Ga", "Ga", "Ga", "Ga", "As", "As", "As", "As", "Ga", "Ga", "Ga", "Ga", "As", "As", "As", "As", "Ga", "Ga", "Ga", "Ga", "As", "As", "As", "As", "Ga", "Ga", "Ga", "Ga", "As", "As", "As", "As", "Ga", "Ga", "Ga", "Ga", "As", "As", "As", "As", "Sc", "Sc", "Se", "Se", "Se", "Sc", "Sc", "Se", "Se", "Sc", "Se", "Sc", "Sc", "Sc", "Se", "Se", "Se", "Sc", "Sc", "Sc", "Se", "Se", "Se", "Sc", "Sc", "Sc", "Se", "Se", "Se"], "cartesian_positions_angstrom": [[-0.411, 0.854, -16.105], [-3.201, 3.408, -16.067], [-5.773, 6.036, -16.018], [-1.137, 5.407, -16.039], [-3.798, 8.114, -15.971], [1.583, 2.868, -15.968], [-6.996, 7.563, -14.256], [-0.63, 8.521, -14.155], [-1.71, 2.192, -14.157], [-5.056, 9.621, -14.051], [0.246, 4.279, -13.931], [-0.422, 0.634, -12.339], [1.327, 2.693, -12.164], [-2.69, 3.852, -12.27], [-2.007, 8.043, -11.89], [-0.411, 5.821, -11.611], [-3.924, 6.093, -11.317], [-3.78, 10.078, -11.365], [1.999, 5.878, -10.23], [-5.746, 10.077, -9.944], [-5.858, 6.156, -9.853], [-2.059, 5.881, -9.743], [1.98, 4.042, -8.537], [-2.017, 3.819, -8.513], [-1.95, 8.036, -8.515], [-6.031, 8.113, -8.482], [-0.009, 3.973, -7.104], [-3.99, 8.048, -7.103], [3.961, 4.043, -7.094], [-3.979, 3.984, -7.067], [0.002, 2.004, -5.651], [-0.008, 5.983, -5.667], [-4.003, 6.023, -5.683], [-4.005, 10.046, -5.679], [-6.015, 6.015, -4.253], [2.005, 2.005, -4.253], [2.005, 6.015, -4.253], [-2.005, 6.015, -4.253], [-6.015, 8.019, -2.835], [2.005, 4.01, -2.835], [-2.005, 4.01, -2.835], [-2.005, 8.019, -2.835], [-4.01, 4.01, -1.418], [-4.01, 8.019, -1.418], [4.01, 4.01, -1.418], [0.0, 4.01, -1.418], [-4.01, 6.015, 0.0], [-4.01, 10.024, 0.0], [0.0, 2.005, 0.0], [0.0, 6.015, 0.0], [2.005, 6.015, 1.418], [-2.005, 6.015, 1.418], [-6.015, 6.015, 1.418], [2.005, 2.005, 1.418], [-2.005, 4.01, 2.835], [-2.005, 8.019, 2.835], [-6.015, 8.019, 2.835], [2.005, 4.01, 2.835], [4.01, 4.01, 4.253], [0.0, 4.01, 4.253], [0.0, 8.019, 4.253], [-4.01, 8.019, 4.253], [0.036, 2.007, 5.668], [-0.046, 6.016, 5.673], [-3.963, 6.017, 5.67], [-4.045, 10.018, 5.675], [-2.008, 2.023, 6.994], [-1.992, 10.005, 7.0], [-6.021, 10.002, 7.186], [-2.007, 6.034, 7.206], [1.998, 4.115, 8.47], [-6.006, 7.884, 8.504], [-2.052, 3.921, 8.515], [-1.976, 8.135, 8.544], [-0.024, 4.065, 9.879], [-4.033, 11.985, 9.915], [-3.999, 8.037, 9.963], [-3.999, 4.051, 10.066], [0.722, 2.015, 11.101], [-4.806, 10.012, 11.301], [-0.726, 5.991, 11.345], [-3.214, 6.091, 11.388], [-6.448, 9.438, 13.517], [-1.838, 6.024, 13.926], [-6.365, 6.894, 14.038], [-1.046, 1.299, 14.102], [-3.784, 4.025, 14.102], [-5.108, 5.481, 15.868], [-2.373, 2.678, 15.873], [-0.44, 4.724, 15.878], [-3.073, 7.425, 15.885], [-7.906, 7.918, 15.974], [-5.843, 10.016, 16.06], [0.834, 3.439, 17.912], [-1.747, 6.072, 17.892], [-4.383, 8.678, 17.926], [-6.44, 6.699, 17.888], [-1.12, 1.356, 17.894], [-3.758, 4.065, 17.847], [-2.447, 2.703, 19.802], [-5.142, 5.334, 19.824], [-7.835, 7.986, 19.821], [-5.83, 10.03, 19.8], [-0.458, 4.73, 19.841], [-3.114, 7.35, 19.818], [-1.786, 6.072, 21.749], [-4.424, 8.711, 21.708], [0.899, 3.413, 21.745], [-1.102, 1.377, 21.713], [-3.755, 4.024, 21.737], [-6.458, 6.722, 21.709]]}}], "notes_on_the_results": {"notes": ["in cells 1, 2 and 3 the two interfaces together are rich in the semiconductor's anions, as the search could choose among a face's endings and add atoms; a real contact with fewer to draw on could have another barrier", "at electron barriers under 0.23 eV the Fermi level is inside r²SCAN's own conduction band, whose electrons may hold the barrier up", "the search could add or remove atoms at the chemical potentials given, as if from a reservoir, and the interface energy includes what that gained; had the two crystals been their only source, with pure elements left over, the same cells would give 0.56 J/m², or less if those elements reacted in turn", "the calculated gap is 0.2 to 0.4 eV narrower than the measured one"]}, "run_times": ["structure search with the learned potential PET-MAD, 3 runs (111 to 145 atoms): 328 to 414 s each on 16 vCPUs (AMD EPYC, Intel Xeon).", "r²SCAN relaxation in our DFT code, 3 runs (111 to 145 atoms): 135 to 177 s each on 16 vCPUs (AMD EPYC, Intel Xeon).", "r²SCAN single point in our DFT code (116 atoms): 1,865 s on 16 vCPUs (Intel Xeon).", "r²SCAN single point in our DFT code (145 atoms): 154 s on 60 vCPUs (AMD EPYC).", "r²SCAN single point in our DFT code (111 atoms): 243 s on 16 vCPUs (Intel Xeon)."]}